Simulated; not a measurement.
{"formula": "SiC", "crystal": "4H-SiC", "space_group": "P6_3mc", "property": "how much a point defect lowers the lattice thermal conductivity", "of": {"defect": "H on C's site", "site": "2a (0, 0, 0.1874)", "charge": -1, "unpaired_electrons": 0, "guest's_distance_from_that_site_in_r²SCAN_Å": 0.96, "masses_amu": {"H": 1.0, "C": 12.0}, "1e20_per_cm3_as_percent_of_the_atoms": 0.1}, "series": ["Defects on C's site in 4H-SiC, at a charge of −1, as scatterers of heat", "H on C's site in 4H-SiC, at each charge, as a scatterer of heat", "H on C's site in different crystals, at a charge of −1, as a scatterer of heat"], "method": {"programs": "VASP 6.6.1 for the forces, phono3py 4.13 for three-phonon scattering and the Boltzmann equation, FourPhonon 1.3 for four-phonon scattering, and our own scripts for the sum over the three lowest branches, isotope scattering (by Tamura's formula), relaxations, force constants and T-matrix", "steps": ["The defect's spin and starting structure were taken from a separate search of ours in VASP, among several structures. By that search's energies in r²SCAN, set against HSE06's band edges, this is its stable charge for Fermi levels from 2.74 to 3.14 eV above the valence-band top, in a gap of 3.14 eV.", "It was relaxed in r²SCAN in supercells of 72 and 256 sites, and from r²SCAN's structure in HSE06 and in PBEsol in 72, each at that method's own lattice constants, in a uniform background charge. Since one k-point can distort a defect in the small supercell, r²SCAN relaxed it there with 3 symmetric ones, and the force that one alone then leaves was taken out of the other two methods' relaxations. Its distances and stretching constants are given for the large supercell in r²SCAN, and for the small one in the other two.", "In each of those, force constants were calculated for the guest and its first neighbours, and for any far-moved or spin-bearing atoms and their neighbours, by moves of ±0.02 Å, with symmetry used for equivalent atoms. In r²SCAN's small supercell that was done for the nearest 20 atoms, out to about the second neighbours, and every method takes the outer ones' part from there. HSE06 and PBEsol take the change from the small supercell to the large one from r²SCAN. Further out, to about 8 Å, the change in the force constants comes from the defect's strain and the pure crystal's third-order constants.", "Each phonon's rate of scattering is the T-matrix's, which holds to all orders for one defect in an endless crystal (after Mingo and others, 2010). It's averaged over the defect's orientations, multiplied by the concentration, and added to the phonon's other rates. A rate that is given for a frequency is a weighted mean over the phonons within about 12% of it, each scaled to it as the fourth power (or within about 20% and as the square, for the pure crystal's). So near a sharp resonance it can be far from the rate at that very frequency. Mass and bonds interfere, so their separate parts don't add up to the whole. A resonance here is a frequency at which one scattering channel's phase shift rises through an odd multiple of π/2, where that channel scatters as strongly as it can. It may be sharp or very broad, and is counted only if the shift goes on by at least 0.1π before it falls back. The shifts are found with the crystal's spectrum smoothed over about 0.2% of its highest frequency, so a resonance that needs a sharper feature of that spectrum, such as a flat band's edge, isn't counted. In 200 tests on coarser grids of frequencies and wavevectors, 96% gave the same result within 3%. In the others the lowest resonance moved by up to 60%, or was found on only one grid.", "The pure crystal was relaxed in each method, at 0 K and with no thermal expansion. HSE06's was relaxed in r²SCAN with the hybrid's change in the forces and stress added, as found in a supercell of 72 atoms.", "Its harmonic force constants come from moving each atom by ±0.02 Å, in r²SCAN in a supercell of 256 atoms. HSE06's and PBEsol's are those, plus the method's own difference from r²SCAN in 72 atoms. Each supercell has one k-point, away from Γ, and a cutoff of 420 eV. The dipoles' long-range part has VASP's Born charges in PBEsol, and the electronic permittivity in r²SCAN from our DFT code. It's multiplied by 1.02 in HSE06 and 0.92 in PBEsol, as fitted to their distant force constants.", "Its third- and fourth-order constants were fitted to the forces in small, randomly shaken supercells, in r²SCAN and in PBEsol. HSE06 has no fit of its own. It takes r²SCAN's, with the third order multiplied by 1.03, the ratio of the two methods' cubic forces in one shaken supercell.", "The conductivity is the lattice's alone, with three-phonon, four-phonon and natural isotope scattering, and is a mean over directions unless one is named. Relaxation times were summed over a mesh of 3,703 wavevectors, except in the three lowest branches, which our own script summed over 6,000 distinct ones that crowd towards Γ. There the three- and four-phonon rates are interpolated, with the three-phonon ones near Γ calculated on meshes two and four times as fine. For longer waves than were calculated, both are taken to fall as the square of the frequency. What the full solution of the Boltzmann equation adds to the relaxation times' result was taken from a mesh of 1,125 wavevectors, and the tunnelling between branches was added."], "known_error": "This method missed our pass mark against measurements at 300 K. For 11 impurities that give few free carriers, r²SCAN's added thermal resistivity is typically off by a factor of 1.6, either way, where the mark was 1.5. The worst three are off by 2.5 to 3, and the conductivity itself typically by 22%. Of 21 pairs of their samples that differ clearly, 15 are in the right order. A twelfth impurity gave no result. It's much worse for dopants that give free carriers. For five in Si, 3C-SiC and GaN, the measured added resistivity is typically four times r²SCAN's, and can be far more, probably because the carriers' own scattering is left out. So these values aren't those of a crystal with that many free carriers. The change in the force constants is cut off beyond the nearest atoms, in every method alike. Against r²SCAN's own forces for a frozen sound wave, on ten dopants, that put the bonds' part of the scattering off by about 10% in the middle of the acoustic band, and by a typical factor of 1.5 (2.7 at worst) at the lowest frequencies tested, either way. Against published calculations of 12 defects, r²SCAN's added resistivity is within 40% for nine. For three shallow dopants it's about two to four times smaller than theirs, which we haven't explained."}, "results": {"r²SCAN": {"mean_conductivity_at_300_K_without_free_carriers_W_per_m_K": {"pure": 412, "1e17 per cm³": 408, "1e18 per cm³": 377, "1e19 per cm³": 258, "1e20 per cm³": 95.5, "1e21 per cm³": 23.6}, "defects_per_cm3_that_lower_it_by": {"a tenth": 1.2e+18, "half": 2e+19}, "with_1e20_defects_per_cm3": {"fall_at_300_K_percent": 77, "added_thermal_resistivity_at_300_K_m_K_per_kW": 8.0, "conductivity_at_300_K_with_part_of_the_scattering_W_per_m_K": {"the change of mass alone": 394, "the change of the bonds alone": 93.2}, "other_conductivities_W_per_m_K": {"across c, at 300 K": {"pure": 438, "with_defects": 96.7}, "along c, at 300 K": {"pure": 360, "with_defects": 93.1}, "at 200 K": {"pure": 898, "with_defects": 124}, "at 400 K": {"pure": 260, "with_defects": 81.0}, "at 600 K": {"pure": 150, "with_defects": 63.6}, "with boundaries that limit free paths to 20 nm, at 300 K": {"pure": 32.1, "with_defects": 23.1}, "with boundaries that limit free paths to 100 nm, at 300 K": {"pure": 93.8, "with_defects": 43.7}, "with boundaries that limit free paths to 1000 nm, at 300 K": {"pure": 233, "with_defects": 61.1}}, "below_which_half_of_the_heat_is_carried_by_relaxation_times_at_300_K": {"frequency_THz": {"pure": 5.1}, "free_path_nm": {"pure": 700}}, "mean_scattering_rates_of_phonons_at_300_K_per_ns": {"2 THz": {"by_the_defects": 15, "by_their_mass_alone": 0.01, "by_their_bonds_alone": 23, "in_the_pure_crystal": 1.9}, "3 THz": {"by_the_defects": 520, "by_their_mass_alone": 0.051, "by_their_bonds_alone": 420, "in_the_pure_crystal": 6.6}, "4 THz": {"by_the_defects": 130, "by_their_mass_alone": 0.16, "by_their_bonds_alone": 88, "in_the_pure_crystal": 6.6}, "6 THz": {"by_the_defects": 160, "by_their_mass_alone": 0.79, "by_their_bonds_alone": 200, "in_the_pure_crystal": 22}, "8 THz": {"by_the_defects": 120, "by_their_mass_alone": 2.6, "by_their_bonds_alone": 120, "in_the_pure_crystal": 30}, "12 THz": {"by_the_defects": 140, "by_their_mass_alone": 5.8, "by_their_bonds_alone": 130, "in_the_pure_crystal": 100}}}, "lowest_resonance": {"frequency_THz": 3.1}, "the_guest's_neighbours": [{"to": "1 Si", "distance_Å": 1.54, "stretching_constant_eV_per_Å2": 9.0}, {"to": "1 Si", "distance_Å": 1.67, "stretching_constant_eV_per_Å2": 2.5}, {"to": "1 Si", "distance_Å": 2.36, "stretching_constant_eV_per_Å2": 1.1}, {"to": "1 C", "distance_Å": 2.45, "stretching_constant_eV_per_Å2": 2.2}, {"to": "1 Si", "distance_Å": 2.53, "stretching_constant_eV_per_Å2": 0.8}], "C's_neighbours_in_the_pure_crystal": [{"to": "4 Si", "distance_Å": 1.89, "stretching_constant_eV_per_Å2": 10.1}], "principal_stiffnesses_against_moving_that_atom_alone_eV_per_Å2": {"H": [2.7, 2.9, 12.8], "C in the pure crystal": [25.3, 25.3, 25.5]}}, "HSE06": {"mean_conductivity_at_300_K_without_free_carriers_W_per_m_K": {"pure": 454, "1e17 per cm³": 447, "1e18 per cm³": 406, "1e19 per cm³": 265, "1e20 per cm³": 90.0, "1e21 per cm³": 20.6}, "defects_per_cm3_that_lower_it_by": {"a tenth": 9.3e+17, "half": 1.6e+19}, "with_1e20_defects_per_cm3": {"fall_at_300_K_percent": 80, "added_thermal_resistivity_at_300_K_m_K_per_kW": 8.9, "conductivity_at_300_K_with_part_of_the_scattering_W_per_m_K": {"the change of mass alone": 431, "the change of the bonds alone": 92.0}, "other_conductivities_W_per_m_K": {"across c, at 300 K": {"pure": 482, "with_defects": 90.9}, "along c, at 300 K": {"pure": 396, "with_defects": 88.2}, "at 200 K": {"pure": 973, "with_defects": 110}, "at 400 K": {"pure": 287, "with_defects": 78.6}, "at 600 K": {"pure": 165, "with_defects": 63.4}, "with boundaries that limit free paths to 20 nm, at 300 K": {"pure": 33.0, "with_defects": 23.6}, "with boundaries that limit free paths to 100 nm, at 300 K": {"pure": 98.2, "with_defects": 44.7}, "with boundaries that limit free paths to 1000 nm, at 300 K": {"pure": 251, "with_defects": 61.8}}, "below_which_half_of_the_heat_is_carried_by_relaxation_times_at_300_K": {"frequency_THz": {"pure": 5.1}, "free_path_nm": {"pure": 820}}, "mean_scattering_rates_of_phonons_at_300_K_per_ns": {"2 THz": {"by_the_defects": 63, "by_their_mass_alone": 0.01, "by_their_bonds_alone": 430}, "3 THz": {"by_the_defects": 300, "by_their_mass_alone": 0.052, "by_their_bonds_alone": 57, "in_the_pure_crystal": 6.0}, "4 THz": {"by_the_defects": 87, "by_their_mass_alone": 0.16, "by_their_bonds_alone": 54, "in_the_pure_crystal": 5.9}, "6 THz": {"by_the_defects": 160, "by_their_mass_alone": 0.8, "by_their_bonds_alone": 180, "in_the_pure_crystal": 20}, "8 THz": {"by_the_defects": 130, "by_their_mass_alone": 2.7, "by_their_bonds_alone": 120, "in_the_pure_crystal": 30}, "12 THz": {"by_the_defects": 140, "by_their_mass_alone": 6.2, "by_their_bonds_alone": 130, "in_the_pure_crystal": 91}}}, "lowest_resonance": {"frequency_THz": 2.6}, "the_guest's_neighbours": [{"to": "1 Si", "distance_Å": 1.53, "stretching_constant_eV_per_Å2": 9.8}, {"to": "1 Si"}, {"to": "1 Si", "distance_Å": 2.29, "stretching_constant_eV_per_Å2": 1.0}, {"to": "1 C", "distance_Å": 2.42, "stretching_constant_eV_per_Å2": 2.4}, {"to": "1 Si", "distance_Å": 2.53, "stretching_constant_eV_per_Å2": 0.7}], "C's_neighbours_in_the_pure_crystal": [{"to": "4 Si", "distance_Å": 1.88, "stretching_constant_eV_per_Å2": 10.6}], "principal_stiffnesses_against_moving_that_atom_alone_eV_per_Å2": {"H": [2.4, 2.6, 13.3], "C in the pure crystal": [26.1, 26.1, 26.2]}}, "PBEsol": {"mean_conductivity_at_300_K_without_free_carriers_W_per_m_K": {"pure": 415, "1e17 per cm³": 409, "1e18 per cm³": 371, "1e19 per cm³": 248, "1e20 per cm³": 94.9, "1e21 per cm³": 24.4}, "defects_per_cm3_that_lower_it_by": {"a tenth": 9.3e+17, "half": 1.8e+19}, "with_1e20_defects_per_cm3": {"fall_at_300_K_percent": 77, "added_thermal_resistivity_at_300_K_m_K_per_kW": 8.1, "conductivity_at_300_K_with_part_of_the_scattering_W_per_m_K": {"the change of mass alone": 394, "the change of the bonds alone": 93.3}, "other_conductivities_W_per_m_K": {"across c, at 300 K": {"pure": 440, "with_defects": 95.7}, "along c, at 300 K": {"pure": 363, "with_defects": 93.3}, "at 200 K": {"pure": 888, "with_defects": 125}, "at 400 K": {"pure": 262, "with_defects": 79.4}, "at 600 K": {"pure": 151, "with_defects": 61.5}, "with boundaries that limit free paths to 20 nm, at 300 K": {"pure": 31.6, "with_defects": 22.3}, "with boundaries that limit free paths to 100 nm, at 300 K": {"pure": 92.0, "with_defects": 41.4}, "with boundaries that limit free paths to 1000 nm, at 300 K": {"pure": 230, "with_defects": 57.8}}, "below_which_half_of_the_heat_is_carried_by_relaxation_times_at_300_K": {"frequency_THz": {"pure": 4.9}, "free_path_nm": {"pure": 850}}, "mean_scattering_rates_of_phonons_at_300_K_per_ns": {"2 THz": {"by_the_defects": 10, "by_their_mass_alone": 0.012, "by_their_bonds_alone": 13, "in_the_pure_crystal": 2.2}, "3 THz": {"by_the_defects": 270, "by_their_mass_alone": 0.059, "by_their_bonds_alone": 460, "in_the_pure_crystal": 6.0}, "4 THz": {"by_the_defects": 220, "by_their_mass_alone": 0.18, "by_their_bonds_alone": 210, "in_the_pure_crystal": 5.8}, "6 THz": {"by_the_defects": 130, "by_their_mass_alone": 0.92, "by_their_bonds_alone": 130, "in_the_pure_crystal": 23}, "8 THz": {"by_the_defects": 130, "by_their_mass_alone": 3.4, "by_their_bonds_alone": 130, "in_the_pure_crystal": 35}, "12 THz": {"by_the_defects": 140, "by_their_mass_alone": 5.7, "by_their_bonds_alone": 130, "in_the_pure_crystal": 100}}}, "lowest_resonance": {"frequency_THz": 3.4}, "the_guest's_neighbours": [{"to": "1 Si"}, {"to": "1 Si", "stretching_constant_eV_per_Å2": 4.0}, {"to": "1 Si", "distance_Å": 2.37, "stretching_constant_eV_per_Å2": 1.0}, {"to": "1 C", "distance_Å": 2.46, "stretching_constant_eV_per_Å2": 2.1}, {"to": "1 Si", "distance_Å": 2.51, "stretching_constant_eV_per_Å2": 0.7}], "C's_neighbours_in_the_pure_crystal": [{"to": "4 Si", "distance_Å": 1.89, "stretching_constant_eV_per_Å2": 10.2}], "principal_stiffnesses_against_moving_that_atom_alone_eV_per_Å2": {"H": [2.2, 2.7, 11.9], "C in the pure crystal": [24.3, 24.3, 24.3]}}}, "structure": {"host": {"cell_in_Å": {"r²SCAN": {"a": 3.076, "c": 10.071}, "HSE06": {"a": 3.069, "c": 10.048}, "PBEsol": {"a": 3.079, "c": 10.08}}, "sites_in_r²SCAN": [["Si", "2a", 0.0, 0.0, 0.0], ["Si", "2b", 0.3333, 0.6667, 0.25], ["C", "2a", 0.0, 0.0, 0.1874], ["C", "2b", 0.3333, 0.6667, 0.4381]], "starting_structure": "a calculated one from the Alexandria database"}, "the_guest's_place_in_r²SCAN_as_fractions_of_the_cell": [0.685, 0.852, 0.142], "nearby_atoms_in_r²SCAN_in_Å_from_the_guest_with_x_along_a_and_y_in_the_plane_of_a_and_b": [["H", 0.0, 0.0, 0.0], ["Si", -0.86, -0.61, 1.12], ["Si", 0.71, 0.57, -1.4], ["Si", 0.89, 1.98, 0.92], ["C", -2.37, 0.37, 0.47], ["C", 0.73, -1.31, -2.01], ["Si", 2.2, -0.38, 1.19], ["C", -0.84, -2.35, 0.47], ["C", -0.85, 1.32, -2.11], ["Si", -2.34, 0.4, -1.42], ["Si", -0.79, -2.25, -1.41], ["C", -0.76, 2.99, 0.45], ["C", -0.81, -0.52, 3.01], ["C", 2.24, -2.21, 0.48], ["Si", -2.31, 2.14, 1.09]]}, "notes": {"on all the methods": ["These values are for this defect alone, spread at random, with no clusters or precipitates. The higher concentrations may be far more than the crystal can dissolve.", "A charged defect comes with free carriers or with other defects that balance its charge, and their own scattering is left out, as is any heat that carriers conduct. For a shallow dopant, the free carriers can scatter more than the dopant does.", "The charge's pull on the ions is included only within the supercell. In 16 tests in r²SCAN, carrying it on to 11 Å by Coulomb's law typically raised the added resistivity by about 10% (from −4 to +21%), so it's probably a little low here, unless other charges screen that pull. The rates at the lowest frequencies typically rose by half, and at most nearly threefold, while some others fell. In 56 more tests it moved the lowest resonance by over 10% in about a tenth, and at most by a factor of two.", "In r²SCAN the guest has moved 1.0 Å off the site of the C that it replaces, so it isn't a plain substitution.", "Spin–orbit coupling is left out.", "In r²SCAN, the added resistivity at 1e20 per cm³ changes by 4.9% without the finest mesh of wavevectors, by relaxation times, and by 9.8% if the second neighbours' own force constants come from the strain alone.", "In the small supercell, one k-point leaves a force of up to 0.26 eV/Å in r²SCAN on the structure that was relaxed with several. So the defect feels its periodic images strongly there, and the other methods' differences from r²SCAN are less sure.", "The pure crystal's own force constants and scattering rates were calculated once beforehand, in 392 core-hours, which the runs below leave out.", "VASP prints its BRMIX warning once in a charged cell's first, rough run, since that starts from neutral atoms' density. That one is harmless."], "on r²SCAN": ["One distortion of the atoms around the defect is nearly unstable, with 3.4% of its stiffness in the pure crystal. Small errors in the force constants then matter much, so these values are rough."], "on HSE06": ["The guest is held so loosely that it would move by 0.21 Å (root mean square) along its softest direction at 300 K, against 0.04 Å in the pure crystal. Harmonic force constants describe that poorly, so these values are rough."], "on PBEsol": ["One distortion of the atoms around the defect is nearly unstable, with 4.3% of its stiffness in the pure crystal. Small errors in the force constants then matter much, so these values are rough."]}, "run_times": ["r²SCAN relaxation in VASP, 3 runs (72 to 256 atoms): 687 to 1,576 s each on 32 vCPUs (AMD EPYC, Intel Xeon).", "r²SCAN relaxation in VASP (72 atoms): 44 s on 16 vCPUs (Intel Xeon).", "r²SCAN force constants in VASP, 2 runs (72 atoms): 1,133 to 1,874 s each on 16 vCPUs (Intel Xeon).", "the change in the force constants, and the supercell's stability, 4 runs: 1 to 2 s each on 4 vCPUs (AMD EPYC, Intel Xeon).", "r²SCAN force constants in VASP, 5 runs (256 atoms): 1,293 to 2,105 s each on 32 vCPUs (AMD EPYC, Intel Xeon).", "the T-matrix, and the Boltzmann equation in phono3py, 3 runs: 222 to 311 s each on 16 vCPUs (AMD EPYC, Intel Xeon).", "the scattering's phase shifts, for any resonances, 3 runs: 70 to 82 s each on 16 vCPUs (AMD EPYC).", "HSE06 relaxation in VASP (72 atoms): 556 s on 16 vCPUs (AMD EPYC).", "HSE06 force constants in VASP (72 atoms): 1,427 s on 16 vCPUs (Intel Xeon).", "PBEsol relaxation in VASP (72 atoms): 121 s on 16 vCPUs (Intel Xeon).", "PBEsol force constants in VASP (72 atoms): 444 s on 16 vCPUs (AMD EPYC)."]}